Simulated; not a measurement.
{"formula": "Sc4Mo2Al3C3", "space_group": "C2/c", "property": "Bader charges", "method": {"name": "r²SCAN, with Bader's analysis of the density", "program": "our DFT code", "known_error": "In our tests on over 100 crystals, our DFT code's and VASP's mean charges of an element differed by 0.01 e in the median, and by about 0.3 e at most, in perchlorates, where our DFT code's match a calculation with all the electrons."}, "notes": ["A Bader charge is not an oxidation state: in a salt it's usually smaller, and in an alloy it also counts how the atoms share the space.", "Our own script averages the atoms' charges, and gives any maximum of the density on a bond between two like atoms of a non-metal or metalloid to those atoms.", "Electrons between the atoms, as in an electride, count as an atom's unless the density has a maximum there."], "values": {"mean_charges_e": {"Sc": 1.57, "Mo": 0.57, "Al": -0.64, "C": -1.83}, "mean_basin_volumes_Å3": {"Sc": 10.6, "Mo": 16.8, "Al": 23.4, "C": 13.3}}, "structure": {"cell": {"a": 9.613, "b": 5.598, "c": 14.232, "beta": 103.43}, "sites": [["Sc", "8f", 0.1143, 0.0739, 0.0919], ["Sc", "8f", 0.2144, 0.0891, 0.4079], ["Mo", "8f", 0.0618, 0.4128, 0.9255], ["Al", "4e", 0, 0.859, 0.25], ["Al", "8f", 0.1389, 0.4444, 0.2482], ["C", "4c", 0.25, 0.25, 0], ["C", "8f", 0.0791, 0.2623, 0.5]], "relaxed_in": "r²SCAN", "starting_structure": "a calculated one from the Open Quantum Materials Database"}, "ground_state": {"method": "r²SCAN", "program": "our DFT code", "energy_above_hull_meV_per_atom": 18, "magnetic_order": "none"}, "run_times": {"this_property": ["Our DFT code, r²SCAN single point with Bader charges (24 atoms, 243 k-points): 39 s on 16 vCPUs (Intel Xeon)."]}}